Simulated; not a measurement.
{"material": "amorphous Sb₃₄In₁₁Te₅₅", "family": "selector and phase-change alloys", "design": {"base": "Te", "second": "In", "second_percent": 11, "third": "Sb", "third_percent": 34, "fourth": null, "fourth_percent": 0}, "nominal_atomic_percent": {"In": 11.0, "Sb": 34.0, "Te": 55.0}, "method": "A learned potential (a NEP) cooled 6 melts of about 100 atoms (starting temperature 1200 K) at 0.7 to 6.3 K/ps, under 0.3 GPa, and another, PET-MAD, annealed them. r²SCAN+rVV10 then relaxed each glass's atoms and volume at 0 K. The melts were cooled under a load, which was chosen to bring six trial glasses near their measured densities. So fast a quench leaves more disorder than a real glass has, and the composition may really crystallise or unmix. The cells were relaxed in r²SCAN+rVV10 at one k-point, without spin, first by VASP and then more tightly by our DFT code, which moved a cell's atoms by up to 1.39 Å. The density, the neighbours, the spectrum and HSE06's levels are our DFT code's, of the cells as it left them. The moduli, the formation energy and any dielectric constant are VASP's, of the cells as VASP had left them. A cell counts as relaxed if no force is over 0.15 eV/Å. A learned potential proposes how the ions follow a strain or a field, and directions in which it slides are pinned. That can leave one cell's modulus a fifth too high. The moduli are Voigt's averages, an upper bound. Neighbours are counted within 0.4 Å of the sum of their covalent radii but not across four-membered rings, and their means are over the atoms. The mean bond length averages each kind of bond's median. The formation energy is from the elements' crystals and molecules, whose runs had their own cutoff and k-meshes, with no correction. The electrons' responses are plain r²SCAN's. The spectrum is our DFT code's, of independent electrons on a 2×2×2 mesh, with the empty bands raised by HSE06's shift. Tauc's line is fitted where α is 100,000 to 400,000 per cm. The index is at 1550 nm, from that spectrum alone. The index leaves out the defects' absorption, below the Tauc gap or under 0.25 eV in r²SCAN. From that cut up to the foot of the range of Tauc's fit, or to 0.2 eV above the cut if that is higher, ε₂ is capped by a curve of Tauc's form, (1 − cut/E)², which is scaled to meet the spectrum there, so that ε₂ falls to zero with no step. That shape is a choice. The index's standard error holds the cut and the cap still. A nearly gapless cell's index can be a fifth from the others'. The gap between a cell's HSE06 levels is left out where its gap at Γ in r²SCAN+rVV10 is under 0.25 eV, as such a cell may have a lower state with spin. In plain r²SCAN the mean gap of the cells whose HSE06 gaps are given is 0.61 eV at Γ, but 0.41 eV on the spectrum's mesh, so a gap at Γ can overstate a cell's band gap.", "check_against_measurements": {"summary": "Against measurements on chalcogenide films and glasses, this method's mean error, and its root-mean-square error in a change, were: density 3% low and 4% (32 cases, and 1 with no value); Young's modulus 14% low and 20% (32 cases); index 7% high and 11% (18 cases); dielectric constant κ 4% high and 24% (8 cases, and 2 with no value); Tauc gap 22% low and 29% (27 cases). Over amorphous materials of all sorts, they were 1% high and 2% for 50 bond lengths, and 1% high and 13% for 53 coordination numbers. Between like materials the Tauc gap did no better than predicting no change. There were too few cases to judge dielectric constant κ. No formation energy or thermal conductivity was compared. The check didn't have the cap on the spectrum, or our DFT code's relaxation, spectra and levels, so the errors with those are untested.", "properties": {"density": {"bar": "met", "least_change_taken_as_resolved": "10%"}, "Young's modulus": {"bar": "missed, with an error in a change of 20%, against a bar of 13% and 44% for predicting no change", "least_change_taken_as_resolved": "22%"}, "refractive index": {"bar": "missed, with an error in a change of 11%, against a bar of 3.5% and 22% for predicting no change", "least_change_taken_as_resolved": "13%"}, "mean bond length": {"bar": "missed, with an error in a change of 2.7% among films, against a bar of 2% and 22% for predicting no change", "least_change_taken_as_resolved": "4%"}, "mean coordination number": {"bar": "missed, with an error in a change of 13% (15% among films), against a bar of 10% and 69% for predicting no change", "least_change_taken_as_resolved": "17%"}}, "failed": {"Tauc gap, between like materials": "an error in a change of 29%, against a bar of 9% and 24% for predicting no change"}}, "density_g_per_cm3": {"mean": 5.897, "standard_error": 0.025, "cells": 6}, "youngs_modulus_gpa": null, "refractive_index": {"mean": 4.683, "standard_error": 0.041, "cells": 6}, "static_dielectric_constant": {"mean": 41.561, "standard_error": 0.74, "cells": 2}, "tauc_gap_ev": {"mean": 0.704, "standard_error": 0.017, "cells": 6}, "mean_coordination": {"mean": 2.9, "standard_error": 0.048, "cells": 6}, "mean_bond_length_angstrom": {"mean": 2.885, "standard_error": 0.005, "cells": 6}, "formation_energy_ev_per_atom": {"mean": -0.072, "standard_error": 0.003, "cells": 6}, "reuss_lower_bound_on_youngs_modulus_gpa": null, "neighbours": {"In": {"Sb": {"number": 0.212, "median_distance_angstrom": 2.872}, "Te": {"number": 4.0, "median_distance_angstrom": 2.871}}, "Sb": {"In": {"number": 0.069, "median_distance_angstrom": 2.872}, "Sb": {"number": 0.735, "median_distance_angstrom": 2.925}, "Te": {"number": 2.451, "median_distance_angstrom": 2.886}}, "Te": {"In": {"number": 0.8, "median_distance_angstrom": 2.871}, "Sb": {"number": 1.515, "median_distance_angstrom": 2.886}, "Te": {"number": 0.103, "median_distance_angstrom": 2.911}}}, "spectrum": {"note": "Near and below the gap it includes the defect states that so fast a quench leaves. There one cell's transition can dominate, and so coarse a mesh can exaggerate it.", "photon_energy_ev": [0.2, 0.7, 1.2, 1.7, 2.2, 2.7, 3.2, 3.7], "epsilon_2": [0.0, 1.792, 8.576, 16.68, 20.327, 20.825, 18.295, 14.594]}, "each_cells_hse06_gap_between_levels_at_gamma_ev": [0.941, 0.66, null, 0.999, 0.926, 0.708], "hse06_shift_of_the_spectrum_ev": 0.253, "each_cells_refractive_index": [4.664, 4.66, 4.827, 4.543, 4.637, 4.765], "notes_on_the_results": {"why_null": "Values of youngs_modulus_gpa and reuss_lower_bound_on_youngs_modulus_gpa that aren't known to be sound are left out.", "remarks": ["5 of the 6 melts showed Bragg peaks at first, and ended amorphous only when cooled again, faster.", "Cell 2 gave no response to a field. As VASP had left it, its ε∞ was very uneven or far too large, as a level in the gap can make it, and is left out.", "Cell 3 gave no response to a field. As VASP had left it, its gap in r²SCAN is under 0.25 eV, which is too narrow for a finite field.", "HSE06's highest filled and lowest empty levels at Γ may be a defect's.", "HSE06's shift is how much further apart it puts the six levels on each side of the gap, on average, than r²SCAN does.", "Tauc's line is fitted to the cells' mean r²SCAN spectrum of independent electrons, raised by HSE06's shift, where α is 100,000 to 400,000 cm⁻¹.", "The cells that have a spectrum have a mean density of 5.897 g/cm³.", "These cells' mean spectrum absorbs at the index's wavelength (α is about 20,000 cm⁻¹, before any cap), so that figure is the real part.", "The index depends on the place and the shape of its cut. With a linear ramp from 0.2 eV below the cut to 0.2 eV above it, in place of the cap, it would be 4.698."]}, "run_times": ["melt and quench on a learned NEP in LAMMPS, and an anneal on PET-MAD-S 1.6, 6 runs (98 to 102 atoms): 1,399 to 1,797 s each on 4 vCPUs (AMD EPYC).", "r²SCAN+rVV10 relaxation in our DFT code, 6 runs (98 to 102 atoms): 83 to 390 s each on 8 vCPUs (AMD EPYC, Intel Xeon).", "r²SCAN optical spectrum and HSE06 levels in our DFT code, 6 runs (98 to 102 atoms): 121 to 243 s each on 16 vCPUs (AMD EPYC)."]}